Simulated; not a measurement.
{"step": "CH3CH2I* → C2H5* + I*", "covered_by": "PF3*, 4 in the cell, or 3.6 a nm²", "face": "Mo(110)", "about": "Part of a network of reactions for the thermal atomic layer deposition of Mo on itself. The slab was cut from the crystal at rev-vdW-DF2's lattice (a = 3.149 Å), and is 6.7 Å thick, with its lowest 50% of atoms held. In rev-vdW-DF2's tests of this slab with Cl, CO and an adatom, a finer k-mesh than the energies' moved an energy of adsorption by up to 0.03 eV (1.5%), a wider cell (where the site was the same) by 0.02 eV (0.8%), and more held layers by 0.02 eV (0.9%), where the percentages are of those energies' mean size. ", "method": "Plane-wave PAW DFT in our DFT code. rev-vdW-DF2 made the structures and vibrations, from starts that learned potentials proposed, and r²SCAN+rVV10, optB88-vdW and RPBE are single points on those structures. optB88-vdW is close kin to rev-vdW-DF2, so their agreement shows little. RPBE has no dispersion, so it binds large fragments too weakly, to the slab and to each other. A star marks what is adsorbed. Energies are electronic, with no zero-point energy unless they say so. PET-MAD ran with D3 dispersion. The slab is Mo64, with its lowest 32 atoms held, in a cell of 1.12 nm² by 25 Å, with a dipole correction. Its k-mesh is 2×2 shifted for structures and 3×3 for energies, which are extrapolated from a Gaussian smearing of 0.2 eV. Each energy had a search for lower electronic states. rev-vdW-DF2's also tested for a magnet, and the other methods have spin only where it found one. In a bond or a structure the slab's atoms are marked (s) and the layer's (l), and z is from the slab's highest atom under the layer alone. Atoms count as bonded within 1.22 times the sum of their covalent radii plus 0.1 Å, and hollows of different stacking aren't told apart. Wavenumbers are with the slab held still, so by the reduced mass the stretch of a bond to one of its atoms is too low, by up to about half where that atom is much the lighter. The layer is held still too, so the stretch of a heavy atom's bond to one of its light atoms can be several times too low. The layer's copies are spectators, and whatever the equation names is added to them. Every structure has that same count, which stay whole on the slab but are arranged anew, and its energy is taken against the layer alone, as its own search arranged it, which needn't be the lowest way. What is added can squeeze the spectators into the rest of a small cell, which can cost more than on a wide face at this coverage. Only a metal atom that is added, bare or in a complex, may bond to spectators, and not if one of its ligands is their like. Any other bond to one counts as another species, and so as another step. Whether such a layer would form, or last at a process's temperature, isn't tested here. Each reactant and product is at its lowest found, in a cell of its own with the whole layer.", "the_layer_alone_in_rev-vdW-DF2": {"copies_by_their_bonds": {"P to 2 Mo": 4}}, "search": "The learned potential PET-MAD began 18 scans and 40 guesses with the bonds half made, tried tops in 112 further arrangements of the spectators, and refined the lowest. DFT tried 3 of its lowest paths, and a lower one may exist. Moves between sites, of the spectators too, are taken to be faster than the step.", "known_errors": ["Against 15 barriers of small molecules on Ru, Rh, Ir and NiAl, derived from measurements (three are those of functionals that match molecular beams, one of them RPBE), the mean absolute error was 0.41 eV (46% of the mean size) in rev-vdW-DF2, 0.50 (55%) in r²SCAN+rVV10, 0.35 (39%) in optB88-vdW and 0.16 (18%) in RPBE. On average rev-vdW-DF2 put the 7 from the gas 0.56 eV (77%) too low, the 5 splittings on the surface 0.29 eV (31%) too low and the 3 recombinations 0.28 eV (22%) too high. In rev-vdW-DF2, 29 differences between them of over 0.2 eV (0.87 on average) were 58% off, and 86% had the right sign. So rev-vdW-DF2 missed our pass mark (0.2 eV and 25%, with differences under 50% off and 85% right in sign). RPBE met it. Trends between faces are barely tested. No measured case had a halogen, a precursor or a large ligand, or was on Mo or a silicide.", "That check is of clean faces. Among spectators only two values were checked, water's binding among O on Ru and CO's barrier to burning among O on Rh (with 0.44 of a layer, against the measured 0.5), and the mean absolute error was 0.18 eV (20% of the mean size) in rev-vdW-DF2, 0.33 (37%) in r²SCAN+rVV10, 0.18 (21%) in optB88-vdW and 0.27 (30%) in RPBE. These are too few for a pass.", "A lower arrangement may exist. A fragment that is no step's reactant has seldom had such a start.", "Of 161 random states and tops on covered faces, a search twice as long from another seed found one lower by over 0.1 eV for 29 (18%), by 1.12 eV at most, and only a higher one for 25. It found one for 1 of the 2 that had none.", "In 14 random cases with no spin in the narrower cells, VASP's r²SCAN+rVV10 gave the saddles' heights over their two ends within 0.008 eV of this program's on average (1.0% of their mean size), and 0.04 eV at worst."], "outcome": "The top is a saddle that was converged on DFT's forces, with a negative curvature along its mode. DFT relaxations from its two sides gave the structures before and after it. Those could stop at 0.05 eV/Å, so either may be a shelf and no true minimum.", "top_above_the_reactants_eV": {"covered": {"rev-vdW-DF2": 0.14, "r²SCAN+rVV10": 0.14, "optB88-vdW": 0.15, "RPBE": 0.23, "range": "0.09 eV, 55% of their mean size (0.01 eV without RPBE)"}, "clean": {"rev-vdW-DF2": 0.25, "r²SCAN+rVV10": 0.24, "optB88-vdW": 0.26, "RPBE": 0.31}}, "top_above_the_free_molecule_eV": {"covered": {"rev-vdW-DF2": -1.6, "r²SCAN+rVV10": -1.66, "optB88-vdW": -1.68, "RPBE": -0.4, "range": "1.28 eV, 96% of their mean size (0.08 eV without RPBE)", "signs": "agree"}, "clean": {"rev-vdW-DF2": -1.16, "r²SCAN+rVV10": -1.31, "optB88-vdW": -1.15, "RPBE": -0.24}}, "top_above_the_products_eV": {"covered": {"rev-vdW-DF2": 2.17, "r²SCAN+rVV10": 2.33, "optB88-vdW": 2.05, "RPBE": 2.07, "range": "0.28 eV, 13% of their mean size (0.28 eV without RPBE)"}, "clean": {"rev-vdW-DF2": 2.32, "r²SCAN+rVV10": 2.55, "optB88-vdW": 2.22, "RPBE": 2.0}}, "reaction_energy_eV": {"covered": {"rev-vdW-DF2": -2.03, "r²SCAN+rVV10": -2.19, "optB88-vdW": -1.9, "RPBE": -1.84, "range": "0.35 eV, 18% of their mean size (0.29 eV without RPBE)", "signs": "agree"}, "clean": {"rev-vdW-DF2": -2.07, "r²SCAN+rVV10": -2.31, "optB88-vdW": -1.96, "RPBE": -1.69}}, "rise_of_the_top_from_the_clean_face_eV": {"rev-vdW-DF2": -0.44, "r²SCAN+rVV10": -0.35, "optB88-vdW": -0.53, "RPBE": -0.15, "range": "0.38 eV, 103% of their mean size (0.18 eV without RPBE)", "signs": "agree"}, "rates": {"about": "By transition-state theory, at kT/h over the highest in free energy of the top and the two sides, with no tunnelling, diffusion or count of equivalent paths. Where two fragments meet, a constant is per site, and is to be multiplied by both coverages. The adsorbate's atoms vibrate harmonically on a rigid slab, with imaginary modes and those under 50 cm⁻¹ raised to that, which understates the entropy of what is loosely bound. They leave out the layer's own vibrations and the entropy of its arrangements.", "°C": [200, 300, 400], "forward": {"rev-vdW-DF2_zero_point_change_to_the_top_eV": -0.12, "rev-vdW-DF2_prefactor_over_the_top_at_300_°C_per_s": "2.5e+12", "log10_rate_constant_per_s": {"rev-vdW-DF2": [12.1, 12.2, 12.3], "r²SCAN+rVV10": [12.1, 12.2, 12.2], "optB88-vdW": [12.0, 12.1, 12.2], "RPBE": [11.2, 11.4, 11.6], "range": [0.9, 0.8, 0.7], "range_without_RPBE": [0.1, 0.1, 0.1]}}, "backward": {"rev-vdW-DF2_zero_point_change_to_the_top_eV": -0.06, "rev-vdW-DF2_prefactor_over_the_top_at_300_°C_per_s": "2.2e+13", "log10_rate_constant_per_s": {"rev-vdW-DF2": [-9.2, -5.2, -2.4], "r²SCAN+rVV10": [-10.9, -6.6, -3.6], "optB88-vdW": [-7.9, -4.1, -1.5], "RPBE": [-8.1, -4.3, -1.6], "range": [3.0, 2.5, 2.1], "range_without_RPBE": [3.0, 2.5, 2.1]}}, "from_the_gas": {"about": "Of an ideal gas that is trapped at every collision, and then either leaves or takes this step, on 15 sites a nm². It assumes a free way to where the path begins, which may be a ready hole in the layer, so the real chance may be orders of magnitude lower.", "collisions_per_site_and_s_at_10_Pa": [6500.0, 5900.0, 5400.0], "log10_chance_per_collision_if_the_way_in_is_free": {"rev-vdW-DF2": [0.0, 0.0, 0.0], "r²SCAN+rVV10": [0.0, 0.0, 0.0], "optB88-vdW": [0.0, 0.0, 0.0], "RPBE": [-0.1, -0.4, -0.7], "range": [0.1, 0.4, 0.7], "range_without_RPBE": [0.0, 0.0, 0.0]}}}, "in_rev-vdW-DF2": {"apart": {"CH3CH2I*": "I to 3 Mo", "C2H5*": "C to 3 Mo; H to 1 Mo (×2); C to 1 Mo", "I*": "I to 3 Mo"}, "along_the_path": {"before": {"eV_against_the_top_on_the_structures_mesh": -0.11, "parting_C5–I8_Å": 2.33, "bonded": "I to 3 Mo"}, "top": {"eV_against_the_top_on_the_structures_mesh": 0.0, "parting_C5–I8_Å": 2.85, "bonded": "I to 3 Mo"}, "after": {"eV_against_the_top_on_the_structures_mesh": -0.99, "parting_C5–I8_Å": 3.59, "bonded": "H to 3 Mo; I to 3 Mo"}}, "at_the_top": {"bonds_to_the_slab_Å": {"I8–Mo(s)": [2.79, 2.83, 2.92]}, "own_bonds_Å": {"C1–H2": 1.25, "C1–H3": 1.1, "C1–H4": 1.1, "C1–C5": 1.43, "C5–H6": 1.09, "C5–H7": 1.09}, "bader_charge_e": -0.16, "bader_charges_e": {"C1": -0.05, "H2": -0.06, "H3": 0.07, "H4": 0.06, "C5": -0.08, "H6": 0.07, "H7": 0.07, "I8": -0.23}, "work_function_eV": {"the_layer_alone": 5.43, "with_it": 5.11}, "wavenumbers_cm-1": "64i 63 79 108 122 130 171 265 360 607 748 837 860 955 1152 1168 1314 1398 1449 1563 3001 3069 3071 3171", "to_the_nearest_spectators_Å": ["H4–F(l) 2.43", "I8–F(l) 3.42", "I8–F(l) 3.56"], "structure_Å": "C1 0.00 0.00 3.13; H2 -0.17 -0.30 1.93; H3 -0.94 0.54 3.29; H4 0.86 0.68 3.10; C5 0.18 -1.14 3.97; H6 1.16 -1.40 4.35; H7 -0.68 -1.64 4.41; I8 0.56 -3.38 2.25; Mo(s) 0.07 -5.12 -0.05; Mo(s) -0.89 -2.53 -0.02; Mo(s) 1.90 -2.55 -0.06; F(l) 0.40 2.95 2.37; F(l) 0.91 -6.62 3.28; F(l) -2.85 -4.09 3.01"}}, "notes": ["Past the top further bonds part, to give C2H4* + H* + I*, so the path doesn't end at the equation's products."], "doubts": ["The barrier to getting through the layer from the gas has no estimate here, and may be what limits this step."], "run_times": ["a search for a fragment's layers with the learned potential PET-MAD (100 atoms): 1,724 s on 16 vCPUs (AMD EPYC).", "anneals by molecular dynamics, and relaxations with a learned potential, and not DFT (80 atoms): 136 s on one shared H100.", "relaxations with a learned potential, and not DFT (80 atoms): 2 s on one shared H100.", "rev-vdW-DF2 relaxation of a slab in our DFT code, 4 runs (80 atoms): 126 to 213 s each on 16 vCPUs (AMD EPYC).", "rev-vdW-DF2 single point on a slab in our DFT code, with a search for lower electronic states, 4 runs (80 to 88 atoms): 33 to 1,174 s each on 16 vCPUs (AMD EPYC, Intel Xeon).", "a search for a fragment's poses with the learned potential PET-MAD (72 atoms): 280 s on 16 vCPUs (AMD EPYC).", "a search for a step's saddles with the learned potential PET-MAD, 2 runs (72 to 88 atoms): 686 to 2,267 s each on 16 vCPUs (AMD EPYC).", "a search for a fragment's poses among spectators with the learned potential PET-MAD (88 atoms): 422 s on 16 vCPUs (AMD EPYC).", "rev-vdW-DF2 search for a saddle and its ends in our DFT code, with the learned potential PET-MAD choosing the steps (88 atoms): 1,064 s on 16 vCPUs (AMD EPYC).", "r²SCAN+rVV10 single point on a slab in our DFT code, with a search for lower electronic states, 2 runs (80 to 88 atoms): 169 to 241 s each on 16 vCPUs (AMD EPYC).", "optB88-vdW single point on a slab in our DFT code, with a search for lower electronic states, 2 runs (80 to 88 atoms): 63 to 75 s each on 16 vCPUs (AMD EPYC).", "RPBE single point on a slab in our DFT code, with a search for lower electronic states, 2 runs (80 to 88 atoms): 65 to 72 s each on 16 vCPUs (AMD EPYC).", "rev-vdW-DF2 force constants of an adsorbate by finite differences in our DFT code, 2 runs (88 atoms): 447 to 517 s each on 16 vCPUs (AMD EPYC)."]}